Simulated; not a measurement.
{"formula": "SrFeP", "space_group": "P4/nmm", "property": "magnetocrystalline anisotropy and orbital moments", "method": {"name": "r²SCAN with spin–orbit coupling, in the projected form, by second variation, summed by tetrahedra", "program": "dft", "known_error": "On 20 ferromagnetic metals in our tests, given their measured structures and orders, it had the measured easy direction for 16 and the anisotropy constant within a factor of two for 10, but another order can reverse its sign. r²SCAN has no unique form for spins that can tilt. On 60 random magnets with small cells, in the DFT code but with smearing, older PAW data and coarser k-meshes, the spin–orbit part in its multicollinear form, which we trust less, differed from the projected form's by a median of 21%, and had the other sign for 6. In the projected form, second variation came within 10% of self-consistent runs for 56 of the 58 of those that had both."}, "notes": ["In the calculated order, spins are opposed in half of the Fe–Fe pairs at 2.72 Å and in all at 3.85 Å. The real crystal's pattern can be another.", "The anisotropy is for 0 K, and includes the dipolar energy. We haven't tested the orbital moments against measurements.", "The remaining notes are on the crystal's structure and ground state.", "r²SCAN puts the magnetic metals Cr, Fe and Co too low in energy beside many of their compounds, so one that has been made can seem unstable, most of all where that element is among its competing phases.", "In square sheets of Fe in tetrahedra, r²SCAN gives moments that are too large, and often a gap. Real crystals with such sheets are mostly metals, with smaller moments or, as in FeSe and LiFeAs, no magnetic order.", "r²SCAN+rVV10 can give a metal moments that are too large, or that the real one lacks, and can choose the wrong order."], "caution": "The crystal's structure or ground state is in some doubt; see the notes after the results.", "structure": {"origin_choice": 2, "cell": {"a": 3.847, "c": 9.162}, "sites": [["Sr", "2c", 0.25, 0.25, 0.2996], ["Fe", "2a", 0.75, 0.25, 0], ["P", "2c", 0.25, 0.25, 0.8617]], "relaxed_in": "r²SCAN+rVV10", "starting_structure": "a calculated one from the Alexandria database"}, "values": {"anisotropy_constant_MJ_per_m3": 0.48, "anisotropy_energy_meV_per_magnetic_atom": 0.2, "easy_axis": "[1 −1 0]", "hard_axis": "[110]", "direction_is_clear_of_the_k_point_error": true, "orbital_moments_μB": {"spins along [1 −1 0]": {"Fe": 0.062}, "spins along c": {"Fe": 0.05}}}, "ground_state": {"method": "r²SCAN+rVV10", "program": "dft", "energy_above_hull_meV_per_atom": 136, "magnetic_order": "antiferromagnetic"}, "notes_on_the_results": {"notes": ["Spin–orbit coupling is added to the collinear state by second variation. In r²SCAN the spin moments within atomic spheres are Fe ±2.37 μB.", "The easiest direction is [1 −1 0]. Spins along c cost 0.205 meV per magnetic atom more, and along [110], the hardest, 0.234. The barrier between the first two is K = 0.48 MJ/m³, to within about 0.01 from the k-points and how they are summed. The order has less symmetry than the crystal, and these directions are for one of its domains.", "In meV per magnetic atom, the energy along c less that along [1 −1 0] is made of +0.162 from spin–orbit coupling in second variation with smearing, +0.010 from removing the smearing and +0.032 from the dipolar fields between the atoms (without a sample's shape). Half the change in each element's spin–orbit energy is Sr +0.004, Fe +0.146, P +0.010. That splits what two elements cause together equally between them, and would add up to the first part if second order were exact.", "Orbital moments are means over a site's atoms, projected on orthogonalised (Löwdin) atomic orbitals, in second variation, and positive where parallel to the atom's spin.", "The dipolar part is summed over the spin density of the run without spin–orbit coupling. It leaves out each atom's field on itself, taking an atom to be all the points that lie nearest to it. With touching spheres as the atoms, it would be +0.031 meV per magnetic atom, in place of +0.032.", "In its projected form, r²SCAN sees the spin density only along the direction that is being tested, so a tilt of the spins away from that direction has no exchange field.", "The finest k-mesh has 1,152 points. The directions' energies are summed on it by tetrahedra, which have no smearing but converge more slowly with the k-mesh. The density, the spin and orbital moments and the elements' shares have a Gaussian smearing of 0.1 eV. The PAW data and the cutoff, of 561 eV, are the defaults of the DFT code.", "The remaining notes are on the crystal's structure and ground state.", "In its magnetic order, a distortion strains the crystal by up to 1.2%, which is averaged out in the structure that is given."]}, "run_times": {"this_property": ["r²SCAN single point (12 atoms, 144 k-points, spin-polarised): 41 s on 4 vCPUs (Intel Xeon).", "NumPy and SciPy, dipolar sum over the spin density: 7 s on 4 vCPUs (Intel Xeon).", "r²SCAN single point with force-theorem magnetic anisotropy, continued from the converged state (12 atoms, 144 k-points, 1,152-point k-mesh for the non-self-consistent bands, spin-polarised): 6.8 min on 4 vCPUs (Intel Xeon).", "Together these used 30 vCPU-minutes."]}}